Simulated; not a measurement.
{"step": "Mo(CH2CHCH2)Cp(CO)2* → Mo(cyclo[CCHCHCHCH])(CH2CHCH2)(CO)2* + H*", "covered_by": "H*, 8 in the cell, or 4.6 a nm²", "abbreviations": {"Cp": "cyclopentadienyl, C5H5"}, "face": "Mo(110)", "about": "Part of a network of reactions for the thermal atomic layer deposition of Mo on itself. The slab was cut from the crystal at rev-vdW-DF2's lattice (a = 3.149 Å), and is 6.7 Å thick, with its lowest 50% of atoms held. In rev-vdW-DF2's tests of this slab with Cl, CO and an adatom, a finer k-mesh than the energies' moved an energy of adsorption by up to 0.03 eV (1.5%), a wider cell (where the site was the same) by 0.02 eV (0.8%), and more held layers by 0.02 eV (0.9%), where the percentages are of those energies' mean size. ", "method": "Plane-wave PAW DFT in our DFT code. rev-vdW-DF2 made the structures and vibrations, from starts that learned potentials proposed, and r²SCAN+rVV10, optB88-vdW and RPBE are single points on those structures. optB88-vdW is close kin to rev-vdW-DF2, so their agreement shows little. RPBE has no dispersion, so it binds large fragments too weakly, to the slab and to each other. A star marks what is adsorbed. Energies are electronic, with no zero-point energy unless they say so. PET-MAD ran with D3 dispersion. The slab is Mo100, with its lowest 50 atoms held, in a cell of 1.75 nm² by 25 Å, with a dipole correction. Its k-mesh is 2×2 shifted for structures and 3×3 for energies, which are extrapolated from a Gaussian smearing of 0.2 eV. Each energy had a search for lower electronic states. rev-vdW-DF2's also tested for a magnet, and the other methods have spin only where it found one. In a bond or a structure the slab's atoms are marked (s) and the layer's (l), and z is from the slab's highest atom under the layer alone. Atoms count as bonded within 1.22 times the sum of their covalent radii plus 0.1 Å, and hollows of different stacking aren't told apart. Wavenumbers are with the slab held still, so by the reduced mass the stretch of a bond to one of its atoms is too low, by up to about half where that atom is much the lighter. The layer is held still too, so the stretch of a heavy atom's bond to one of its light atoms can be several times too low. The layer's copies are spectators, and whatever the equation names is added to them. Every structure has that same count, which stay whole on the slab but are arranged anew, and its energy is taken against the layer alone, as its own search arranged it, which needn't be the lowest way. What is added can squeeze the spectators into the rest of a small cell, which can cost more than on a wide face at this coverage. Only a metal atom that is added, bare or in a complex, may bond to spectators, and not if one of its ligands is their like. Any other bond to one counts as another species, and so as another step. Whether such a layer would form, or last at a process's temperature, isn't tested here. Each reactant and product is at its lowest found, in a cell of its own with the whole layer. But Mo(CH2CHCH2)Cp(CO)2* was sought by landing the free molecule, so a lower form may lie behind a barrier. A path may pass through such a form, and the values still count from the given one.", "the_layer_alone_in_rev-vdW-DF2": {"copies_by_their_bonds": {"H to 3 Mo": 8}}, "search": "The learned potential PET-MAD began 18 scans and 40 guesses with the bonds half made, tried tops in 64 further arrangements of the spectators, and refined the lowest. Another search began from a low pose of Mo(CH2CHCH2)Cp(CO)2* that DFT had relaxed, and DFT also tried pulling that apart. DFT tried only the lowest few paths, and a lower one may exist. Moves between sites, of the spectators too, are taken to be faster than the step.", "known_errors": ["Against 15 barriers of small molecules on Ru, Rh, Ir and NiAl, derived from measurements (three are those of functionals that match molecular beams, one of them RPBE), the mean absolute error was 0.41 eV (46% of the mean size) in rev-vdW-DF2, 0.50 (55%) in r²SCAN+rVV10, 0.35 (39%) in optB88-vdW and 0.16 (18%) in RPBE. On average rev-vdW-DF2 put the 7 from the gas 0.56 eV (77%) too low, the 5 splittings on the surface 0.29 eV (31%) too low and the 3 recombinations 0.28 eV (22%) too high. In rev-vdW-DF2, 29 differences between them of over 0.2 eV (0.87 on average) were 58% off, and 86% had the right sign. So rev-vdW-DF2 missed our pass mark (0.2 eV and 25%, with differences under 50% off and 85% right in sign). RPBE met it. Trends between faces are barely tested. No measured case had a halogen, a precursor or a large ligand, or was on Mo or a silicide.", "In all 26 whole reactions that were checked against tabulated enthalpies (of metal halides, carbonyls and RuO₄), all four methods put the way from the gaseous precursor to the film too far uphill, by a mean 1.6 to 1.9 eV a molecule (47% to 57% of the mean size). Their spread doesn't show this error, and how it's shared among the steps is unknown.", "That check is of clean faces. Among spectators only two values were checked, water's binding among O on Ru and CO's barrier to burning among O on Rh (with 0.44 of a layer, against the measured 0.5), and the mean absolute error was 0.18 eV (20% of the mean size) in rev-vdW-DF2, 0.33 (37%) in r²SCAN+rVV10, 0.18 (21%) in optB88-vdW and 0.27 (30%) in RPBE. These are too few for a pass.", "A lower arrangement may exist. A fragment that is no step's reactant has seldom had such a start.", "Of 161 random states and tops on covered faces, a search twice as long from another seed found one lower by over 0.1 eV for 29 (18%), by 1.12 eV at most, and only a higher one for 25. It found one for 1 of the 2 that had none.", "In 14 random cases with no spin in the narrower cells, VASP's r²SCAN+rVV10 gave the saddles' heights over their two ends within 0.008 eV of this program's on average (1.0% of their mean size), and 0.04 eV at worst."], "outcome": "The top is a saddle that was converged on DFT's forces, with a negative curvature along its mode. DFT relaxations from its two sides gave the structures before and after it. Those could stop at 0.05 eV/Å, so either may be a shelf and no true minimum.", "top_above_the_reactants_eV": {"covered": {"rev-vdW-DF2": 1.06, "r²SCAN+rVV10": 1.14, "optB88-vdW": 1.16, "RPBE": 1.46, "range": "0.40 eV, 33% of their mean size (0.10 eV without RPBE)"}, "clean": {"rev-vdW-DF2": 0.95, "r²SCAN+rVV10": 1.1, "optB88-vdW": 1.05, "RPBE": 1.28}}, "top_above_the_free_molecule_eV": {"covered": {"rev-vdW-DF2": -4.04, "r²SCAN+rVV10": -4.6, "optB88-vdW": -3.61, "RPBE": -0.76, "range": "3.84 eV, 118% of their mean size (0.99 eV without RPBE)", "signs": "agree"}, "clean": {"rev-vdW-DF2": -4.22, "r²SCAN+rVV10": -4.65, "optB88-vdW": -3.81, "RPBE": -1.05}}, "rise_of_the_top_from_the_clean_face_eV": {"rev-vdW-DF2": 0.18, "r²SCAN+rVV10": 0.04, "optB88-vdW": 0.2, "RPBE": 0.29, "range": "0.25 eV, 141% of their mean size (0.16 eV without RPBE)", "signs": "agree"}, "entrance": "PET-MAD pressed the molecule through the layer onto the slab and lifted it off in several ways, and DFT relaxed only the highest point of the lowest one or two, with the height of its centre held and springs that keep its bonds from stretching far, which can raise it. A point whose layer then moved by over 0.8 Å is passed over, so the easiest way in may be lower. It lay 3.1 Å from the slab, and at -0.46 eV against the free molecule in rev-vdW-DF2. So no clear barrier over the gas was seen, but the potential may hide one further in.", "rates": {"about": "By transition-state theory, at kT/h over the highest in free energy of the top and the two sides, with no tunnelling, diffusion or count of equivalent paths. Where two fragments meet, a constant is per site, and is to be multiplied by both coverages. The adsorbate's atoms vibrate harmonically on a rigid slab, with imaginary modes and those under 50 cm⁻¹ raised to that, which understates the entropy of what is loosely bound. They leave out the layer's own vibrations and the entropy of its arrangements. The products apart have no energy here, so no rise to them is counted.", "°C": [200, 300, 400], "forward": {"rev-vdW-DF2_zero_point_change_to_the_top_eV": -0.17, "rev-vdW-DF2_prefactor_over_the_top_at_300_°C_per_s": "1.4e+12", "log10_rate_constant_per_s": {"rev-vdW-DF2": [2.6, 4.3, 5.5], "r²SCAN+rVV10": [1.8, 3.7, 5.0], "optB88-vdW": [1.6, 3.5, 4.8], "RPBE": [-1.6, 0.8, 2.5], "range": [4.2, 3.5, 3.0], "range_without_RPBE": [1.0, 0.8, 0.7]}}, "from_the_gas": {"about": "Of an ideal gas that is trapped at every collision, and then either leaves or takes this step, on 15 sites a nm². It assumes a free way to where the path begins, which may be a ready hole in the layer, so the real chance may be orders of magnitude lower.", "collisions_per_site_and_s_at_10_Pa": [5000.0, 4600.0, 4200.0], "log10_chance_per_collision_if_the_way_in_is_free": {"rev-vdW-DF2": [0.0, 0.0, 0.0], "r²SCAN+rVV10": [0.0, 0.0, 0.0], "optB88-vdW": [0.0, 0.0, 0.0], "RPBE": [0.0, 0.0, -0.4], "range": [0.0, 0.0, 0.4], "range_without_RPBE": [0.0, 0.0, 0.0]}}}, "in_rev-vdW-DF2": {"apart": {"Mo(CH2CHCH2)Cp(CO)2*": "Mo to 4 Mo; C to 3 Mo (×3); H to 1 Mo; C to 1 Mo; C to 2 Mo; O to 2 Mo (×2)", "H*": "H to 3 Mo"}, "along_the_path": {"before": {"eV_against_the_top_on_the_structures_mesh": -0.67, "parting_C14–H15_Å": 1.09, "bonded": "Mo to 4 Mo; C to 2 Mo (×3); H to 1 Mo; C to 3 Mo (×2); O to 3 Mo; O to 1 Mo"}, "top": {"eV_against_the_top_on_the_structures_mesh": 0.0, "parting_C14–H15_Å": 1.46, "bonded": "Mo to 4 Mo; C to 2 Mo (×3); H to 1 Mo (×2); C to 1 Mo; C to 3 Mo (×2); O to 3 Mo; O to 1 Mo"}, "after": {"eV_against_the_top_on_the_structures_mesh": -1.06, "parting_C14–H15_Å": 2.94, "bonded": "Mo to 4 Mo; C to 2 Mo (×4); H to 1 Mo; H to 3 Mo; C to 3 Mo (×2); O to 3 Mo; O to 1 Mo"}}, "at_the_top": {"bonds_to_the_slab_Å": {"Mo1–Mo(s)": [2.56, 2.89, 2.93, 3.2], "C2–Mo(s)": [2.23, 2.52], "C5–Mo(s)": [2.47, 2.49], "C7–Mo(s)": [2.27, 2.38], "H8–Mo(s)": [2.11], "C14–Mo(s)": [2.28], "H15–Mo(s)": [1.82], "C20–Mo(s)": [2.09, 2.18, 2.42], "O21–Mo(s)": [2.24, 2.32, 2.43], "C22–Mo(s)": [2.08, 2.21, 2.31], "O23–Mo(s)": [2.1]}, "own_bonds_Å": {"Mo1–C5": 2.6, "C2–C5": 1.49, "Mo1–H6": 2.09, "C5–H6": 1.14, "C5–C7": 1.46, "Mo1–C10": 2.31, "Mo1–C12": 2.35, "C10–C12": 1.42, "Mo1–C14": 2.38, "C12–C14": 1.45, "Mo1–C16": 2.29, "C14–C16": 1.46, "Mo1–C18": 2.29, "C10–C18": 1.43, "C16–C18": 1.43, "Mo1–C20": 2.17, "C20–O21": 1.37, "Mo1–C22": 2.3, "C22–O23": 1.32}, "bader_charge_e": -3.15, "bader_charges_e": {"Mo1": 0.99, "C2": -0.33, "C5": -0.25, "C7": -0.34, "C10": -0.14, "C12": -0.1, "C14": -0.33, "C16": -0.15, "C18": -0.14, "C20": -0.29, "O21": -1.08, "C22": -0.14, "O23": -1.06}, "work_function_eV": {"the_layer_alone": 4.85, "with_it": 4.16}, "wavenumbers_cm-1": "901i 83 106 146 162 170 178 182 212 215 229 280 289 304 307 316 331 338 362 372 415 442 452 463 475 490 510 516 568 593 642 665 778 798 801 822 849 863 906 938 962 978 981 1015 1015 1037 1042 1064 1078 1127 1156 1167 1226 1259 1322 1351 1364 1377 1379 1602 2502 2564 2710 3017 3038 3054 3122 3136 3148", "to_the_nearest_spectators_Å": ["H3–H(l) 2.28", "H17–H(l) 3.05", "O23–H(l) 3.13"], "structure_Å": "Mo1 0.00 0.00 2.09; C2 -1.99 2.98 2.03; H3 -2.09 4.09 2.17; H4 -2.70 2.49 2.72; C5 -0.58 2.53 2.17; H6 -0.42 1.81 3.04; C7 0.52 3.47 1.94; H8 0.18 4.56 1.97; H9 1.40 3.39 2.58; C10 -0.56 -1.14 4.03; H11 -1.16 -0.70 4.82; C12 -1.06 -1.92 2.94; H13 -2.11 -2.11 2.77; C14 0.02 -2.38 2.08; H15 0.06 -3.81 1.79; C16 1.21 -1.83 2.73; H17 2.24 -2.02 2.40; C18 0.87 -1.10 3.90; H19 1.57 -0.62 4.59; C20 1.93 0.76 1.46; O21 3.20 0.25 1.58; C22 -2.20 0.22 1.45; O23 -3.27 -0.24 2.07; Mo(s) 1.75 -0.77 -0.08; Mo(s) 0.87 2.06 0.20; Mo(s) -0.93 -0.90 -0.12; Mo(s) -1.80 1.80 0.15; Mo(s) -2.77 4.35 0.06; Mo(s) 0.00 4.53 -0.13; Mo(s) 0.00 -3.36 0.03; Mo(s) 3.58 1.84 0.05; Mo(s) 4.54 -0.76 -0.03; Mo(s) -3.61 -0.77 0.07; H(l) -2.39 6.07 1.09; H(l) 3.95 -4.18 1.10; H(l) -6.02 0.88 1.08"}}, "doubts": ["Some of these results are doubtful; see the notes after them."], "notes_on_the_results": {"doubts": ["Mo(CH2CHCH2)Cp(CO)2* is 0.22 eV higher in rev-vdW-DF2 in the lowest pose found with no bond past the usual limit.", "In rev-vdW-DF2 2 of 4 starts of Mo(CH2CHCH2)Cp(CO)2* didn't stay as they were. The lowest of those became MoCp(CO)2* + CH2CHCH2*, 0.06 eV above the given state, which may be short-lived.", "On PET-MAD 19 of 112 starts of Mo(CH2CHCH2)Cp(CO)2* on the clean face broke up, so it may split as it lands. Its state is only the lowest that stayed whole."]}, "run_times": ["a search for a fragment's layers with the learned potential PET-MAD (142 atoms): 2,122 s on 16 vCPUs (AMD EPYC).", "anneals by molecular dynamics, and relaxations with a learned potential, and not DFT (108 atoms): 107 s on one shared H100.", "relaxations with a learned potential, and not DFT (108 atoms): 2 s on one shared H100.", "rev-vdW-DF2 relaxation of a slab in our DFT code, 4 runs (108 atoms): 71 to 119 s each on 16 vCPUs (AMD EPYC).", "rev-vdW-DF2 single point on a slab in our DFT code, with a search for lower electronic states, 3 runs (108 to 131 atoms): 48 to 722 s each on 16 vCPUs (AMD EPYC).", "a search for a fragment's poses with the learned potential PET-MAD (123 atoms): 1,533 s on 16 vCPUs (AMD EPYC).", "a search for a step's saddles with the learned potential PET-MAD, 3 runs (123 to 131 atoms): 1,955 to 2,141 s each on 16 vCPUs (AMD EPYC, Intel Xeon).", "a search for a fragment's poses among spectators with the learned potential PET-MAD (131 atoms): 1,037 s on 16 vCPUs (Intel Xeon).", "rev-vdW-DF2 search for a saddle and its ends in our DFT code, with the learned potential PET-MAD choosing the steps, 3 runs (131 atoms): 2,627 to 28,598 s each on 16 vCPUs (AMD EPYC, Intel Xeon).", "a run of our DFT code that needed more memory (108 atoms): 444 s on 16 vCPUs (AMD EPYC).", "rev-vdW-DF2 single point on a slab in our DFT code, with a search for lower electronic states (108 atoms): 205 s on 32 vCPUs (AMD EPYC).", "r²SCAN+rVV10 single point on a slab in our DFT code, with a search for lower electronic states, 2 runs (108 to 131 atoms): 216 to 483 s each on 16 vCPUs (AMD EPYC, Intel Xeon).", "optB88-vdW single point on a slab in our DFT code, with a search for lower electronic states, 2 runs (108 to 131 atoms): 85 to 110 s each on 16 vCPUs (AMD EPYC).", "RPBE single point on a slab in our DFT code, with a search for lower electronic states, 2 runs (108 to 131 atoms): 67 to 119 s each on 16 vCPUs (AMD EPYC).", "rev-vdW-DF2 force constants of an adsorbate by finite differences in our DFT code, 4 runs (131 atoms): 1,584 to 2,725 s each on 16 vCPUs (AMD EPYC, Intel Xeon)."]}